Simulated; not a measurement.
{"formula": "Ra2Ca2Sb2O", "space_group": "I4/mmm", "property": "Mössbauer parameters", "of": {"nucleus": "121Sb"}, "method": {"name": "r²SCAN+rVV10", "program": "dft", "known_error": "In our tests its isomer shifts missed 16 measured ones by 0.5 mm/s on average, and its quadrupole couplings missed 83 measured ones of various elements, three of them Sb's, by 10% in the median."}, "notes": ["The parameters are for atoms at rest. Velocities are for the γ ray of 37.13 keV. The coupling is eQVzz, for the ground level's tabulated quadrupole moment Q of −543 mb (Stone, IAEA, INDC(NDS)-0833, 2021).", "The isomer shift is against InSb, from the density at the nucleus by a straight line that is fitted to the measured shifts of 16 sites. In our tests that line put InSb itself at +0.47 mm/s, and not at zero. How well it ranks similar crystals hasn't been tested.", "Spin–orbit coupling is left out, which can move the gradients at and beside Sb. In our tests it moved some heavy elements' by next to nothing, and Bi's in Bi₂Se₃ by over half.", "The remaining notes are on the crystal's structure and ground state.", "Nearly all the compounds of Ra from which the hull is built are copies of like elements' compounds, so a missing competing phase is likelier than usual.", "Without spin–orbit coupling, a narrow gap in r²SCAN+rVV10 of a compound of Sb, Te, Hg or Tl can be too wide as well as too narrow.", "With spin–orbit coupling a gap in r²SCAN+rVV10 is usually too narrow, so it needn't be nearer the real one than the gap without."], "structure": {"cell": {"a": 4.946, "c": 18.036}, "sites": [["Ra", "4e", 0, 0, 0.1659], ["Ca", "4c", 0, 0.5, 0], ["Sb", "4e", 0, 0, 0.3773], ["O", "2a", 0, 0, 0]], "relaxed_in": "r²SCAN+rVV10", "starting_structure": "a guess, made by putting other elements into another crystal's structure, with its cell estimated from like compounds, by learned potentials and a fit to DFT's volumes"}, "values": {"sites": {"Sb": {"isomer_shift_mm_per_s": 1.49, "quadrupole_coupling_mm_per_s": -1.45, "Vzz_1e21_V_per_m2": 3.3, "asymmetry": 0, "Vzz_axis": "along c"}}}, "ground_state": {"method": "r²SCAN+rVV10", "program": "dft", "energy_above_hull_meV_per_atom": 0, "magnetic_order": "none"}, "notes_on_the_results": {"notes": ["By Löwdin's projections, Sb's valence shell holds 1.48 s and 4.07 p electrons, of which the p orbital along the axis of Vzz holds 1.37 electrons, and the two across it 1.35 each on average. These counts move charge from anions to cations, so they compare only between sites with like neighbours, and to about 0.03 electron. In our tests an imbalance of under 0.2 electron followed the gradient poorly. In a few test crystals an s electron was worth about −19 mm/s of shift, and a p electron +1."]}, "run_times": {"this_property": ["r²SCAN+rVV10 single point with electric field gradients (7 atoms, 243 k-points): 25 s on 4 vCPUs (Intel Xeon).", "r²SCAN+rVV10 single point (7 atoms, 243 k-points): 33 s on 4 vCPUs (Intel Xeon).", "Together these used 3.9 vCPU-minutes."]}}